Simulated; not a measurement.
{"step": "H in the O vacancy → the vacancy + H on a nearby anion, in a cell of charge +1", "site": "a vacancy of O", "place": "2.5 Å into the amorphous HfO₂ from interface 1, the Ga face, (0001), of GaN under HfO₂", "stack": "HfO₂ on GaN(0001)", "series": ["the step H in the O vacancy → the vacancy + H on a nearby anion, in a cell of charge +1, at the O vacancy of amorphous HfO₂ in a stack of HfO₂ on GaN(0001), by its depth at interface 1, the Ga face, (0001), of GaN under HfO₂"], "model": "The clean cell has 263 atoms and is 11.5 × 11.5 Å in the plane. It repeats 13 Å of GaN and 10 Å of amorphous HfO₂, with no vacuum. The cell is a periodic stack of 13 Å of GaN(0001), at its own r²SCAN lattice in the plane, and 10 Å of amorphous HfO₂, of about 9.7 g/cm³. The channel's two faces have 14 Ga–O, 12 N–Hf, 3 N–H and 1 Ga–H bonds. The film has just enough oxygen to close every shell. The learned potentials NEP89 and PET-MAD melted the film and cooled it over about 110 ps, with restraints that kept the faces' chosen bonds, the layers and a small dipole, and kept it from crystallising. It was chosen from several such quenches for a clean gap and a weak field in the channel, in r²SCAN. r²SCAN made and undid 12 defects in it, to let it settle, and relaxed its atoms and its period. A real interface has many local structures, and this is only one model.", "method": "Plane-wave PAW DFT in our DFT code, with waves that fade out about a cutoff of 510 eV and end at 561, the one k-point (¼, ¼, ¼) and 0.01 eV of Gaussian smearing. A model of springs sketched routes for this step, with its possible partners and the sides from which they meet. A learned potential followed those, and proposed 4 routes. The meta-GGA r²SCAN took a single point at each one's top, and relaxed the ends of the lowest 2, with all atoms free in a fixed lattice. It ran a climbing-image nudged elastic band of five inner images on 1 of them. The screened hybrid HSE06 then relaxed that route's ends and band again. The values in the double range-separated hybrid HISS are single points on HSE06's structures. A charge's periodic images are removed by this study's own solution of Komsa and Pasquarello's model for layered dielectrics. A band edge is the bulk's in the same functional, lined up by the potential in its layer. Every functional's start, top and end were solved with a search for lower electronic states. This is one step at one site of one model, and another mechanism can be lower. The energies have no vibrations, tunnelling or temperature.", "known_errors": "Against 10 measured activation energies of H₂'s reaction with dangling bonds and of the H's loss, with zero-point terms, HSE06 was 0.35 eV off on average (16% of their size). That missed our marks, but beat predicting no change between like cases. The others' mean misses were: HISS 0.36 eV (17%), r²SCAN 0.39 eV (18%). At the Si and Ge of a channel, its barriers counted from H₂ in the gas were on average 0.33 eV too low (21%), and its energies to free an H atom 0.48 eV too high (18%). Some of the measured barriers count from H₂ dissolved in the oxide, which could move that first error by 0.1 eV (6%) either way. Those are all in Si, SiGe, SiC or SiO₂, and no other material's, passivant's or step's energy was checked. In 162 cases drawn at random, a wider search from another seed found a top over 0.1 eV lower in r²SCAN for 11, by up to 1.05 eV (65% of its barrier). In 124 cases, VASP's r²SCAN barrier on the same structures differed by 0.01 eV on average (0.9%).", "notes": ["In r²SCAN the end lies under 0.03 eV below the top, and so is hardly a minimum."], "conventions": "The reaction energy is the end's less the start's. Each is this route's own local minimum, with the reactants or the products side by side, and their lowest form can lie well under it. Atoms keep their numbers in the clean stack, but for added ones and the site's own H, which follow those, and z runs across the layers. Each near atom is given in one periodic image, so a bond may cross the cell's edge. An IAO charge is an atom's charge in our DFT code's intrinsic atomic orbitals. This thin cell's gap is wider than the bulk's, so it can hold a carrier on atoms that it would leave in a thick layer.", "bonds_in_HSE06": {"broken": ["Hf228–H264", "Hf245–H264"], "formed": ["Hf214–O237", "O239–H264", "O240–Hf263"]}, "barrier_eV": {"HSE06": 2.39, "HISS": 2.67, "r²SCAN": 2.37}, "reverse_barrier_eV": {"HSE06": 0.07, "HISS": 0.1, "r²SCAN": 0.03}, "reaction_energy_eV": {"HSE06": 2.32, "HISS": 2.57, "r²SCAN": 2.34}, "agreement_of_the_functionals": {"spread_of_the_barrier": "0.30 eV, or 13% of HSE06's barrier", "all_give_the_reaction_energy_one_sign": true}, "paths": {"HSE06": {"distance_along_it_angstrom": [0.0, 0.55, 1.1, 1.69, 2.36, 2.74, 3.18], "uncorrected_energy_eV": [0.0, 0.14, 0.37, 0.91, 2.4, 2.35, 2.34], "lengths_angstrom": {"Hf214–O237": [3.16, 3.15, 3.15, 3.12, 3.08, 2.85, 2.47], "Hf222–H264": [3.05, 2.63, 2.15, 2.19, 2.54, 2.67, 2.66], "Hf228–H264": [1.95, 1.95, 1.92, 2.01, 2.4, 2.58, 2.59], "O239–H264": [2.52, 2.55, 2.46, 1.97, 1.17, 1.02, 1.02], "O240–Hf263": [3.03, 2.86, 2.8, 2.76, 2.75, 2.68, 2.58], "Hf245–H264": [2.0, 2.22, 2.78, 3.14, 3.32, 3.46, 3.47]}}, "r²SCAN": {"distance_along_it_angstrom": [0.0, 0.47, 0.98, 1.44, 2.03, 2.52, 3.1], "uncorrected_energy_eV": [0.0, 0.09, 0.3, 0.45, 1.41, 2.38, 2.36], "lengths_angstrom": {"Hf214–O237": [3.13, 3.09, 3.09, 3.06, 3.02, 2.97, 2.47], "Hf222–H264": [3.03, 2.73, 2.24, 2.06, 2.26, 2.54, 2.62], "Hf228–H264": [1.94, 1.95, 1.93, 1.92, 2.11, 2.43, 2.56], "O239–H264": [2.53, 2.57, 2.52, 2.33, 1.73, 1.14, 1.04], "O240–Hf263": [2.95, 2.75, 2.71, 2.66, 2.64, 2.63, 2.54], "Hf245–H264": [2.0, 2.13, 2.6, 3.03, 3.24, 3.38, 3.48]}}}, "hydrogen's_vibrations_in_r²SCAN": {"moving_atoms_with_all_others_held": ["H264"], "harmonic_modes_per_cm": {"start": [830, 1305, 1552], "top": ["503i", 978, 1330], "end": [806, 1247, 2198]}, "zero_point_energy_to_add_eV": {"barrier": {"H": -0.086, "D": -0.06}, "reverse_barrier": {"H": -0.12, "D": -0.085}, "reaction_energy": {"H": 0.035, "D": 0.025}}}, "rates": {"about": "Estimates as (kT/h) exp(−barrier/kT), with any zero-point term above, and with no entropy or tunnelling. They are for atoms that already lie as at that end, so the supply of a reactant isn't in them. A barrier under 0.15 eV has none, nor has a path with no top between its ends, or an end that is held or that lies over a dip. The isotope ratio is from the harmonic partition functions of the modes above. An error of 0.1 eV is a factor of 18 at 125 °C, and of 6 at 400 °C.", "forward at 125 °C": {"log10_per_second": {"HSE06": -16.2, "HISS": -19.8, "r²SCAN": -16.0}, "spread_in_decades": 3.8, "rate_over_that_with_D_for_every_moving_H": 2.2}, "forward at 400 °C": {"log10_per_second": {"HSE06": -4.1, "HISS": -6.2, "r²SCAN": -4.0}, "spread_in_decades": 2.2, "rate_over_that_with_D_for_every_moving_H": 1.7}}, "electrons_in_HSE06": {"gap of GaN, eV": 3.21, "start": {"iao_charges": {"H264": -0.29, "Hf228": 1.5, "Hf245": 1.57, "Hf222": 1.64, "O239": -0.71}}, "top": {"iao_charges": {"H264": 0.15, "Hf228": 1.29, "Hf245": 1.56, "Hf222": 1.42, "O239": -0.76}, "localised orbitals over the valence edge of GaN": [{"eV": 2.37, "spin": "both", "filling": 1.0, "largest_shares": {"H264": 0.28, "Hf228": 0.17, "Hf222": 0.12, "O239": 0.09}}]}, "end": {"iao_charges": {"H264": 0.28, "Hf228": 1.23, "Hf245": 1.54, "Hf222": 1.38, "O239": -0.75}, "localised orbitals over the valence edge of GaN": [{"eV": 2.74, "spin": "both", "filling": 1.0, "largest_shares": {"Hf228": 0.22, "H264": 0.2, "Hf222": 0.15, "O156": 0.06}}]}}, "ends_in_HSE06": {"start": [{"atom": "H264", "bonds_angstrom": {"Hf228": 1.947, "Hf245": 2.003}, "bond_angles_degrees": [112.5]}, {"atom": "Hf228", "bonds_angstrom": {"H264": 1.947, "O193": 1.994, "O161": 2.084, "O232": 2.114, "O160": 2.115, "O156": 2.143}}, {"atom": "Hf245", "bonds_angstrom": {"H264": 2.003, "O259": 2.067, "O161": 2.071, "O157": 2.083, "O246": 2.094, "O162": 2.109}}, {"atom": "Hf222", "bonds_angstrom": {"O156": 2.016, "O179": 2.094, "O153": 2.102, "O235": 2.138, "O152": 2.147, "O218": 2.165}}, {"atom": "O239", "bonds_angstrom": {"Hf261": 2.041, "Hf214": 2.055, "Hf192": 2.099}, "bond_angles_degrees": [96.9, 104.9, 152.2]}], "end": [{"atom": "H264", "bonds_angstrom": {"O239": 1.016}}, {"atom": "Hf228", "bonds_angstrom": {"O193": 2.008, "O161": 2.095, "O156": 2.134, "O232": 2.137, "O160": 2.18}}, {"atom": "Hf245", "bonds_angstrom": {"O162": 2.043, "O161": 2.044, "O157": 2.076, "O259": 2.084, "O246": 2.1}}, {"atom": "Hf222", "bonds_angstrom": {"O156": 2.006, "O153": 2.115, "O179": 2.131, "O218": 2.201, "O235": 2.227, "O152": 2.323}}, {"atom": "O239", "bonds_angstrom": {"H264": 1.016, "Hf261": 2.234, "Hf192": 2.24, "Hf214": 2.294}, "bond_angles_degrees": [91.4, 96.3, 97.5, 101.1, 126.9, 150.2]}]}, "near_atoms_in_HSE06_angstrom": {"start": {"H264": [0.38, 0.81, -1.05], "O239": [-0.01, 0.3, 1.39], "O193": [1.3, -1.39, -0.15], "O179": [-2.06, 0.26, -0.6], "Hf228": [1.77, -0.34, -1.78], "Hf222": [-1.56, -1.46, -1.69], "Hf192": [-1.65, 1.56, 1.04], "Hf261": [1.99, -0.06, 1.52], "O232": [2.82, 0.75, -0.31], "O246": [-0.32, 2.84, 0.19], "O234": [-2.24, -1.2, 1.48], "O218": [-0.75, -3.03, -0.44], "Hf214": [-0.85, -0.78, 2.92], "O156": [0.03, -1.01, -2.84], "Hf245": [0.51, 2.69, -1.73], "O161": [1.66, 1.42, -2.89], "O253": [-0.24, -2.7, 2.21], "O190": [1.19, -0.67, 3.36], "O216": [-1.57, 1.19, 3.12], "O256": [2.19, 1.98, 2.0], "O157": [-1.21, 2.21, -2.8], "O235": [-3.28, -2.21, -0.66], "O153": [-2.78, -0.35, -2.99], "O259": [2.23, 3.51, -0.93], "O160": [2.8, -1.79, -2.92], "O247": [4.4, -1.46, -0.8], "O152": [-2.25, -3.11, -2.87], "O162": [0.94, 4.49, -2.74], "Hf263": [3.09, 2.07, 3.87], "O237": [-3.26, -0.41, 4.92], "O240": [-5.43, 2.05, 3.21]}, "top, those over 0.1 Å from the start": {"H264": [0.0, 0.0, 0.0], "O239": [0.0, 0.24, 1.15], "O193": [1.54, -1.49, -0.04], "O179": [-2.2, 0.36, -0.55], "Hf228": [1.61, -0.42, -1.73], "Hf222": [-1.46, -1.3, -1.61], "Hf192": [-1.74, 1.65, 1.03], "Hf261": [2.13, -0.12, 1.56], "O232": [2.72, 0.77, -0.33], "O156": [0.03, -1.12, -2.95], "Hf245": [0.45, 2.78, -1.75], "O161": [1.51, 1.38, -2.8], "O216": [-1.48, 1.2, 3.02], "Hf263": [3.19, 2.06, 3.86], "O240": [-5.61, 2.08, 3.22]}, "end, those over 0.1 Å from the start": {"H264": [-0.06, -0.04, 0.23], "O239": [-0.05, 0.26, 1.2], "O193": [1.48, -1.44, -0.02], "O179": [-2.22, 0.35, -0.52], "Hf228": [1.59, -0.4, -1.73], "Hf222": [-1.47, -1.3, -1.65], "Hf192": [-1.77, 1.68, 1.04], "Hf261": [2.12, -0.12, 1.59], "O232": [2.7, 0.77, -0.33], "Hf214": [-1.02, -0.79, 3.0], "O156": [0.02, -1.14, -2.98], "Hf245": [0.44, 2.76, -1.74], "O161": [1.51, 1.39, -2.82], "O190": [1.07, -0.56, 3.31], "O216": [-1.46, 1.25, 3.02], "Hf263": [3.22, 2.08, 3.85], "O237": [-2.93, -0.51, 4.52], "O240": [-5.76, 2.08, 3.23]}}, "other_routes_in_r²SCAN": ["Its end relaxed to the start's bonds, or most of the way."], "run_times": ["r²SCAN relaxation in our DFT code (263 atoms): 176 s on 16 vCPUs (AMD EPYC).", "r²SCAN single point with a search for lower states in our DFT code, 4 runs (263 atoms): 182 to 1,606 s each on 32 vCPUs (AMD EPYC, Intel Xeon).", "sketches of the reaction's routes from a model of springs: 4 s on 2 vCPUs (Intel Xeon).", "searches for saddles and their ends with a learned potential, and not DFT (263 atoms): 12 s on one shared H100.", "r²SCAN single point in our DFT code, 4 runs (263 atoms): 79 to 213 s each on 16 vCPUs (AMD EPYC, Intel Xeon).", "r²SCAN relaxation of a reaction's end in our DFT code, 4 runs (263 atoms): 203 to 688 s each on 16 vCPUs (Intel Xeon).", "r²SCAN elastic band in our DFT code (263 atoms): 794 s on 32 vCPUs (Intel Xeon).", "HSE06 relaxation in our DFT code (263 atoms): 33 s on one H200.", "HSE06 single point with a search for lower states in our DFT code, 4 runs (263 atoms): 1,140 to 3,075 s each on 32 vCPUs (AMD EPYC, Intel Xeon).", "HSE06 relaxation of a reaction's end in our DFT code, 2 runs (263 atoms): 513 to 757 s each on 32 vCPUs (AMD EPYC 9755, Intel Xeon).", "HSE06 elastic band in our DFT code (263 atoms): 124 s on one H100.", "HISS single point with a search for lower states in our DFT code, 4 runs (263 atoms): 1,463 to 2,849 s each on 32 vCPUs (AMD EPYC, Intel Xeon).", "r²SCAN displacements of hydrogen in our DFT code, 3 runs (263 atoms): 601 to 657 s each on 16 vCPUs (AMD EPYC 9755, Intel Xeon)."]}